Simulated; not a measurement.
{"formula": "Hf2N2Se", "space_group": "P6_3/mmc", "property": "infrared spectrum", "method": {"name": "r²SCAN, from the harmonic vibrations at Γ and the Born charges", "program": "our DFT code", "known_error": "In our tests of r²SCAN on 200 measured infrared and Raman lines of 41 crystals, half of the frequencies were within 1.6% and nine in ten within 7%, soft ones worst, but no intensity was compared with a measurement."}, "notes": ["By symmetry, the optical modes are 2A1g + 2E1g + 3E2g, seen in Raman spectra alone; 2A2u + 2E1u, seen in infrared spectra alone; and 3B1g + 2B2u + 2E2u, seen in neither.", "Only a few kinds of bond are examined in naming a mode's motion, so it may also stretch others.", "The lines are at their harmonic, transverse frequencies. Stability away from Γ wasn't calculated. Intensities are areas, averaged over directions and for a mole of the formula as it's written. A relative one has the largest as 100, and is null where symmetry forbids the line. Brackets give the direction of the field that is absorbed. Only the main shares of the kinetic energy are given.", "The values leave out spin–orbit coupling."], "values": {"infrared_active_lines": 4, "strongest_line_cm-1": 506, "its_intensity_km_per_mol": 4500, "total_intensity_km_per_mol": 7064, "highest_polar_longitudinal_frequency_cm-1": 665, "lines": [{"frequency_cm-1": 51, "symmetry": "E2u", "relative_intensity": null, "raman_active": false, "kinetic_energy": "Hf 94%"}, {"frequency_cm-1": 101, "symmetry": "E2g", "relative_intensity": null, "raman_active": true, "kinetic_energy": "Hf 60%, Se 38%"}, {"frequency_cm-1": 105, "symmetry": "B2u", "relative_intensity": null, "raman_active": false, "kinetic_energy": "Hf 93%"}, {"frequency_cm-1": 119, "symmetry": "E1g", "relative_intensity": null, "raman_active": true, "kinetic_energy": "Hf 98%"}, {"frequency_cm-1": 146, "symmetry": "E1u (⊥ c)", "relative_intensity": 5, "raman_active": false, "kinetic_energy": "Se 83%, Hf 17%"}, {"frequency_cm-1": 151, "symmetry": "B1g", "relative_intensity": null, "raman_active": false, "kinetic_energy": "Hf 58%, Se 42%"}, {"frequency_cm-1": 151, "symmetry": "E2g", "relative_intensity": null, "raman_active": true, "kinetic_energy": "Se 62%, Hf 38%"}, {"frequency_cm-1": 161, "symmetry": "A2u (∥ c)", "relative_intensity": 12, "raman_active": false, "kinetic_energy": "Se 78%, Hf 20%"}, {"frequency_cm-1": 200, "symmetry": "A1g", "relative_intensity": null, "raman_active": true, "kinetic_energy": "Hf 100%"}, {"frequency_cm-1": 239, "symmetry": "B1g", "relative_intensity": null, "raman_active": false, "kinetic_energy": "Se 58%, Hf 42%"}, {"frequency_cm-1": 506, "symmetry": "E1u (⊥ c)", "relative_intensity": 100, "raman_active": false, "kinetic_energy": "N 94%", "motion": "stretches Hf–N"}, {"frequency_cm-1": 506, "symmetry": "E2u", "relative_intensity": null, "raman_active": false, "kinetic_energy": "N 94%", "motion": "stretches Hf–N"}, {"frequency_cm-1": 513, "symmetry": "A2u (∥ c)", "relative_intensity": 40, "raman_active": false, "kinetic_energy": "N 93%", "motion": "stretches Hf–N"}, {"frequency_cm-1": 592, "symmetry": "E1g", "relative_intensity": null, "raman_active": true, "kinetic_energy": "N 98%", "motion": "stretches Hf–N"}, {"frequency_cm-1": 593, "symmetry": "E2g", "relative_intensity": null, "raman_active": true, "kinetic_energy": "N 98%", "motion": "stretches Hf–N"}, {"frequency_cm-1": 594, "symmetry": "B1g", "relative_intensity": null, "raman_active": false, "kinetic_energy": "N 100%", "motion": "stretches Hf–N"}, {"frequency_cm-1": 596, "symmetry": "A1g", "relative_intensity": null, "raman_active": true, "kinetic_energy": "N 100%", "motion": "stretches Hf–N"}, {"frequency_cm-1": 645, "symmetry": "B2u", "relative_intensity": null, "raman_active": false, "kinetic_energy": "N 93%", "motion": "stretches Hf–N"}]}, "structure": {"cell": {"a": 3.616, "c": 13.185}, "sites": [["Hf", "4f", "1/3", "2/3", 0.0981], ["N", "4f", "1/3", "2/3", 0.5659], ["Se", "2b", 0, 0, 0.25]], "relaxed_in": "r²SCAN", "starting_structure": "a calculated one from the Open Quantum Materials Database"}, "ground_state": {"method": "r²SCAN", "program": "our DFT code", "energy_above_hull_meV_per_atom": 0, "magnetic_order": "none"}, "notes_on_the_results": {"notes": ["The Born charges, as means over directions and each element's atoms, are 5.00 for Hf, −3.79 for N and −2.41 for Se. A line's dipole needn't follow from the mean Born charges, since their principal values run from −3.29 to −1.97 for Se.", "The remaining notes are on the crystal's structure and ground state.", "An estimate puts this formula's other structure higher. It rests on a stored DFT result in VASP's r²SCAN+rVV10, shifted by a fit to the scale of our DFT code's r²SCAN. Only the shift depends on a structure that a learned potential relaxed.", "At its size, the gap in r²SCAN is typically 20 to 40% too narrow, by our tests, and can be under half the real one."]}, "run_times": {"this_property": ["Our DFT code, r²SCAN DFPT Γ-point phonons, permittivity and Born charges with their ground state (10 atoms, 128 k-points, further k-points of its own for the field's response): 25 s on 16 vCPUs (AMD EPYC)."]}}